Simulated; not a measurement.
{"material": "PdSn₃ on AlGaN₂(000-1)", "family": "contacts to nitride semiconductors", "design": {"semiconductor": "AlGaN2", "face": "(000-1)", "contact": "PdSn3"}, "name": "PdSn₃ on AlGaN₂(000-1)", "semiconductor": "AlGaN2", "semiconductor_face": "(000-1)", "contact": "PdSn3", "contact_structure": "relaxed from COD 1536193", "contact_space_group": "Cmce", "spin": "none, so any magnetic order is left out", "terminating_element": null, "segregated_element": null, "method": "Periodic cells of alternating semiconductor and contact, each with two interfaces and its own orientation of the contact, which takes the strain. The learned potential PET-MAD chose each cell's endings and arrangement. Our DFT code then relaxed all but the semiconductor's middle in r²SCAN (PAW, 480 eV). A barrier joins r²SCAN's Fermi level to the bulk's HSE06 band edges through the electrostatic potential in that middle, with spin–orbit coupling in the valence edge. It is the named face's, and the interface energy is the mean of that face's and the opposite one's. The interface energy is against the bulk semiconductor and the strained contact, whose strain energy is the learned potential's, at the chemical potentials given, which are in the middle of any range that is left free, and against the pure element for any added atoms. That with no reservoir has each cell at the potentials that favour it least, of those that the two crystals allow with the difference between the two mixed elements held as given. A relaxation has settled once its forces are under 0.12 eV/Å and the next step promises under 0.03 eV, or once they are under 0.35 eV/Å and two steps have gained under 0.03 eV.", "check_against_measurements": {"summary": "This method failed its comparison with measurements on such contacts. Against published electron barriers of 13 contacts on GaN and AlN, it was 1.16 eV off (root mean square), though studies of n-type and p-type layers differ by more than that among themselves. Within one study, the difference between two contacts was 1.00 eV off, which is worse than the 0.42 eV of predicting none. AlGaN₂, BN, most compounds and interface energies are unchecked. That comparison came before the search was made to favour stoichiometric faces, and a rerun of most of its cases was still worse than predicting none. The calculated gaps of GaN and AlN are 3.15 and 5.61 eV, against a measured 3.43 (Liu et al., MRS Proceedings) and 6.02 (Physical Review B 82, 075208, 2010). So these values are this method's, and aren't known to be a real contact's.", "properties": {}}, "notes": ["across this face the ordered alloy is a stack of pure planes, and each face is tried with only three of its four endings, so which parent compound's layer the contact meets, and a surplus of up to a plane, needn't be a preference", "on this polar face the barrier is rough, as the potential's slope in the semiconductor's middle is followed in a straight line to the face", "every interface is clean and at 0 K; the search lets the outer 3 to 4 Å of each crystal mix, which for a reactive metal can take up most or all of the contact, as that may be only 11 Å thick", "the search is short and can miss the lowest arrangement, and the barriers have no image lowering or band bending", "the k-mesh is shifted to leave out the zone's centre, so states at a band's very edge aren't sampled; a negative barrier means that the Fermi level lies in the band, and its size is rough", "VASP supplied the band edges' small steps from the k-mesh to the true extrema, and the spin–orbit shift", "the two mixed elements' chemical potentials differ as the energies of formation of AlN and GaN do, or as nearly as the contact allows", "in choosing the cells, any more or less N than a stoichiometric face has was priced at whichever end of the semiconductor's range of chemical potentials favours it least", "AlGaN₂ is an ordered crystal, which stands for the alloy with equal parts", "the search could add or remove outer atoms, so the element that meets the contact needn't be the one that usually ends this face"], "electron_barrier_eV": 2.47, "hole_barrier_eV": 1.72, "hse06_band_gap_eV": 4.18, "interface_energy_J_per_m2": 1.77, "interface_energy_with_no_reservoir_J_per_m2": 1.97, "values_are": "means over the cells", "cells_without_a_result": 0, "barrier_standard_error_eV": 0.19, "barrier_standard_error_is": "from the 0.27 eV by which such a contact's cells usually scatter", "chemical_potentials_against_the_elements_eV": {"Al": -2.6, "Ga": -0.65, "N": -0.65, "Pd": -0.6, "Sn": -0.2}, "cells": [{"contact_face": "(201)", "contact_strains_percent": [0.3, -3.0], "area_angstrom2": 68.5, "formula": "Al40Ga32N72Pd14Sn33", "electron_barrier_eV": 2.32, "hole_barrier_eV": 1.86, "interface_energy_J_per_m2": 1.77, "rough_electron_barrier_at_the_opposite_face_eV": 1.18, "k_mesh": [4, 4, 1], "largest_force_eV_per_angstrom": 0.056, "relaxation_settled": true, "thickest_mixed_layer_angstrom": 0.0, "contact_atoms": 47, "contact_atoms_over_3.6_angstrom_from_the_semiconductors": 32, "structure_from_the_learned_potential": {"lattice_angstrom": [[-3.145, 5.448, 0.0], [-7.864, -8.172, 0.0], [-0.173, 1.843, 39.033]], "species": ["Pd", "Sn", "Sn", "Pd", "Sn", "Sn", "Sn", "Pd", "Sn", "Sn", "Pd", "Pd", "Al", "Al", "Al", "N", "N", "Al", "N", "N", "N", "N", "N", "N", "Al", "Al", "Al", "Al", "Ga", "Ga", "Ga", "N", "N", "Ga", "N", "N", "Ga", "N", "N", "N", "N", "Ga", "Ga", "Ga", "Al", "Al", "Al", "Al", "Al", "Al", "Al", "Al", "N", "N", "N", "N", "N", "N", "N", "N", "Ga", "Ga", "Ga", "Ga", "Ga", "Ga", "Ga", "Ga", "N", "N", "N", "N", "N", "N", "N", "N", "Al", "Al", "Al", "Al", "Al", "Al", "Al", "Al", "N", "N", "N", "N", "N", "N", "N", "N", "Ga", "Ga", "Ga", "Ga", "Ga", "Ga", "Ga", "Ga", "N", "N", "N", "N", "N", "N", "N", "N", "Al", "Al", "Al", "Al", "Al", "Al", "Al", "Al", "N", "N", "N", "N", "N", "N", "N", "N", "Ga", "Ga", "Ga", "Ga", "Ga", "Ga", "Ga", "Ga", "N", "N", "N", "N", "N", "N", "N", "N", "Al", "Al", "Al", "Al", "Al", "Al", "Al", "Al", "N", "N", "N", "N", "N", "N", "N", "N", "Sn", "Sn", "Pd", "Pd", "Sn", "Sn", "Sn", "Sn", "Pd", "Sn", "Sn", "Sn", "Sn", "Pd", "Pd", "Sn", "Sn", "Sn", "Sn", "Sn", "Sn", "Pd", "Pd", "Sn", "Sn", "Sn", "Sn", "Sn", "Sn", "Pd", "Pd", "Sn", "Sn", "Sn", "Sn"], "cartesian_positions_angstrom": [[-7.362, -5.911, -15.283], [-7.801, -1.208, -15.0], [-10.82, -3.146, -14.971], [-4.773, 2.704, -14.476], [-2.186, 1.724, -14.312], [-5.703, 0.318, -13.485], [-4.46, -2.447, -13.571], [-9.143, -2.114, -12.817], [-2.148, -0.709, -12.838], [-7.841, -4.408, -13.101], [-8.355, 0.554, -12.666], [-2.796, 3.7, -12.53], [-7.923, -2.698, -10.529], [-7.825, -8.215, -10.486], [-4.733, -2.786, -10.512], [-7.86, -4.522, -9.919], [-4.706, -4.552, -9.858], [-3.12, -0.024, -10.426], [-3.142, 3.632, -9.781], [-6.299, -1.82, -10.048], [-9.461, -1.802, -9.871], [-4.713, 0.91, -10.016], [-1.535, 0.921, -9.944], [-3.156, -1.87, -9.941], [-6.278, -5.449, -10.467], [-6.331, 0.016, -10.59], [-9.451, -5.418, -10.43], [-4.66, 2.755, -10.445], [-6.295, -1.817, -7.977], [-9.442, -1.812, -7.889], [-1.554, 0.912, -7.921], [-6.293, -5.444, -7.274], [-9.419, -5.453, -7.269], [-3.153, -1.839, -7.924], [-6.278, -0.014, -7.307], [-4.732, 2.703, -7.282], [-4.722, 0.902, -7.954], [-7.855, -2.715, -7.294], [-4.734, -2.72, -7.3], [-3.141, -0.005, -7.329], [-7.866, -8.164, -7.253], [-4.713, -4.546, -7.896], [-7.857, -4.531, -7.915], [-3.144, 3.631, -7.825], [-7.857, -2.721, -5.375], [-6.284, -0.007, -5.382], [-4.724, 2.713, -5.366], [-6.289, -5.445, -5.366], [-4.723, -2.721, -5.38], [-3.145, -0.002, -5.39], [-9.428, -5.453, -5.359], [-0.0, 0.004, -5.351], [-9.432, -1.816, -4.819], [-4.711, -4.54, -4.83], [-3.147, -1.816, -4.831], [-7.862, -4.537, -4.818], [-6.29, -1.816, -4.822], [-4.715, 0.899, -4.827], [-3.148, 3.626, -4.826], [-1.579, 0.903, -4.819], [-9.436, -1.816, -2.846], [-4.718, -4.54, -2.846], [-3.145, -1.816, -2.846], [-7.864, -4.54, -2.846], [-6.291, -1.816, -2.846], [-4.718, 0.908, -2.846], [-3.145, 3.632, -2.846], [-1.573, 0.908, -2.846], [-7.864, -2.724, -2.178], [-6.291, 0.0, -2.178], [-4.718, 2.724, -2.178], [-6.291, -5.448, -2.178], [-4.718, -2.724, -2.178], [-3.145, 0.0, -2.178], [-9.436, -5.448, -2.178], [0.0, 0.0, -2.178], [-7.864, -2.724, -0.286], [-6.291, 0.0, -0.286], [-4.718, 2.724, -0.286], [-6.291, -5.448, -0.286], [-4.718, -2.724, -0.286], [-3.145, 0.0, -0.286], [-9.436, -5.448, -0.286], [0.0, 0.0, -0.286], [-9.436, -1.816, 0.286], [-4.718, -4.54, 0.286], [-3.145, -1.816, 0.286], [-7.864, -4.54, 0.286], [-6.291, -1.816, 0.286], [-4.718, 0.908, 0.286], [-3.145, 3.632, 0.286], [-1.573, 0.908, 0.286], [-9.436, -1.816, 2.252], [-4.718, -4.54, 2.252], [-3.145, -1.816, 2.252], [-7.864, -4.54, 2.252], [-6.291, -1.816, 2.252], [-4.718, 0.908, 2.252], [-3.145, 3.632, 2.252], [-1.573, 0.908, 2.252], [-7.864, -2.724, 2.919], [-6.291, 0.0, 2.919], [-4.718, 2.724, 2.919], [-6.291, -5.448, 2.919], [-4.718, -2.724, 2.919], [-3.145, 0.0, 2.919], [-9.436, -5.448, 2.919], [0.0, 0.0, 2.919], [-7.862, -2.72, 4.81], [-6.29, 0.003, 4.811], [-4.717, 2.72, 4.811], [-6.288, -5.444, 4.813], [-4.717, -2.724, 4.814], [-3.144, -0.003, 4.813], [-9.435, -5.448, 4.81], [0.0, 0.001, 4.811], [-9.436, -1.814, 5.381], [-4.715, -4.539, 5.397], [-3.143, -1.821, 5.39], [-7.865, -4.536, 5.384], [-6.29, -1.811, 5.39], [-4.717, 0.903, 5.395], [-3.148, 3.63, 5.381], [-1.574, 0.908, 5.386], [-9.439, -1.807, 7.338], [-3.148, 3.63, 7.337], [-7.87, -4.532, 7.343], [-6.288, -1.796, 7.35], [-3.141, -1.83, 7.349], [-1.574, 0.909, 7.348], [-4.712, 0.892, 7.358], [-4.716, -4.536, 7.365], [-11.006, -2.728, 7.994], [-6.303, -5.442, 8.002], [-7.861, -2.71, 8.005], [-1.581, 2.729, 8.008], [-4.727, -2.712, 8.013], [-4.71, 2.71, 8.022], [-3.136, -0.02, 8.019], [-6.285, 0.011, 8.053], [-0.014, 0.016, 9.878], [-7.866, -2.696, 9.884], [-6.287, -5.415, 9.895], [-1.591, 2.712, 9.901], [-4.737, -2.739, 9.904], [-4.7, 2.689, 9.908], [-3.096, -0.042, 9.909], [-6.298, 0.034, 9.97], [-9.442, -1.801, 10.438], [-1.56, 0.909, 10.436], [-4.739, -4.523, 10.448], [-7.894, -4.511, 10.448], [-3.158, 3.651, 10.482], [-3.139, -1.883, 10.483], [-6.3, -1.792, 10.519], [-4.655, 0.876, 10.528], [-9.496, -1.734, 12.591], [-7.987, -4.543, 12.607], [-1.358, 1.097, 12.638], [-5.239, -4.492, 12.627], [-3.335, 3.81, 12.663], [-3.233, -2.294, 12.662], [-6.303, -1.836, 12.7], [-4.079, 0.805, 12.66], [-6.132, 0.468, 14.235], [-5.547, -5.174, 15.147], [-1.484, 1.287, 15.271], [-3.331, 4.034, 15.943], [-3.46, -2.802, 15.883], [-4.108, 1.47, 16.189], [-6.19, -3.35, 17.019], [-5.726, -0.706, 16.589], [-8.757, -2.454, 16.637], [-7.781, -5.559, 17.474], [-2.613, -0.117, 17.788], [-4.68, 2.395, 18.661], [-7.7, 0.482, 18.542], [-4.158, -2.221, 18.72], [-9.457, -1.604, 19.33], [-6.85, -2.55, 19.53], [-10.007, -4.333, 19.348], [-1.067, 0.797, 20.212], [-4.823, -0.179, 20.409], [-3.74, -3.171, 21.309], [-6.908, -4.963, 21.179], [-7.455, -0.433, 21.28], [-1.672, 2.872, 22.003], [-9.131, -2.552, 22.096], [-4.333, 3.544, 22.097], [-3.034, 0.569, 22.669], [-5.963, -1.882, 23.119]]}, "structure_relaxed_in_r2scan": {"lattice_angstrom": [[-3.145, 5.448, 0.0], [-7.864, -8.172, 0.0], [-0.157, 1.895, 38.937]], "species": ["Pd", "Sn", "Sn", "Pd", "Sn", "Sn", "Sn", "Pd", "Sn", "Sn", "Pd", "Pd", "Al", "Al", "Al", "N", "N", "Al", "N", "N", "N", "N", "N", "N", "Al", "Al", "Al", "Al", "Ga", "Ga", "Ga", "N", "N", "Ga", "N", "N", "Ga", "N", "N", "N", "N", "Ga", "Ga", "Ga", "Al", "Al", "Al", "Al", "Al", "Al", "Al", "Al", "N", "N", "N", "N", "N", "N", "N", "N", "Ga", "Ga", "Ga", "Ga", "Ga", "Ga", "Ga", "Ga", "N", "N", "N", "N", "N", "N", "N", "N", "Al", "Al", "Al", "Al", "Al", "Al", "Al", "Al", "N", "N", "N", "N", "N", "N", "N", "N", "Ga", "Ga", "Ga", "Ga", "Ga", "Ga", "Ga", "Ga", "N", "N", "N", "N", "N", "N", "N", "N", "Al", "Al", "Al", "Al", "Al", "Al", "Al", "Al", "N", "N", "N", "N", "N", "N", "N", "N", "Ga", "Ga", "Ga", "Ga", "Ga", "Ga", "Ga", "Ga", "N", "N", "N", "N", "N", "N", "N", "N", "Al", "Al", "Al", "Al", "Al", "Al", "Al", "Al", "N", "N", "N", "N", "N", "N", "N", "N", "Sn", "Sn", "Pd", "Pd", "Sn", "Sn", "Sn", "Sn", "Pd", "Sn", "Sn", "Sn", "Sn", "Pd", "Pd", "Sn", "Sn", "Sn", "Sn", "Sn", "Sn", "Pd", "Pd", "Sn", "Sn", "Sn", "Sn", "Sn", "Sn", "Pd", "Pd", "Sn", "Sn", "Sn", "Sn"], "cartesian_positions_angstrom": [[-7.403, -6.044, -15.305], [-7.78, -1.356, -15.008], [-10.955, -3.27, -14.986], [-4.863, 2.585, -14.406], [-2.296, 1.61, -14.31], [-5.829, 0.259, -13.408], [-4.531, -2.484, -13.478], [-9.212, -2.218, -12.887], [-2.163, -0.785, -12.786], [-8.019, -4.567, -13.142], [-8.587, 0.462, -12.804], [-2.852, 3.589, -12.528], [-7.926, -2.69, -10.576], [-7.831, -8.222, -10.502], [-4.722, -2.753, -10.546], [-7.859, -4.507, -9.92], [-4.7, -4.535, -9.903], [-3.106, -0.02, -10.421], [-3.131, 3.642, -9.749], [-6.303, -1.811, -10.032], [-9.46, -1.793, -9.889], [-4.696, 0.92, -9.981], [-1.532, 0.925, -9.915], [-3.144, -1.861, -9.903], [-6.284, -5.436, -10.519], [-6.302, 0.025, -10.606], [-9.452, -5.415, -10.447], [-4.638, 2.768, -10.459], [-6.294, -1.811, -8.007], [-9.438, -1.804, -7.927], [-1.545, 0.921, -7.93], [-6.284, -5.433, -7.281], [-9.407, -5.446, -7.252], [-3.145, -1.836, -7.93], [-6.276, -0.005, -7.311], [-4.724, 2.708, -7.26], [-4.713, 0.912, -7.966], [-7.852, -2.705, -7.295], [-4.734, -2.715, -7.295], [-3.135, 0.001, -7.309], [-7.856, -8.154, -7.241], [-4.709, -4.535, -7.946], [-7.853, -4.521, -7.947], [-3.134, 3.638, -7.831], [-7.856, -2.715, -5.389], [-6.285, -0.003, -5.398], [-4.723, 2.716, -5.367], [-6.285, -5.44, -5.383], [-4.724, -2.719, -5.391], [-3.143, 0.001, -5.393], [-9.422, -5.447, -5.363], [0.004, 0.01, -5.357], [-9.429, -1.809, -4.81], [-4.709, -4.536, -4.822], [-3.148, -1.814, -4.818], [-7.856, -4.531, -4.809], [-6.289, -1.812, -4.815], [-4.716, 0.901, -4.815], [-3.144, 3.631, -4.812], [-1.576, 0.908, -4.806], [-9.436, -1.816, -2.846], [-4.718, -4.54, -2.846], [-3.145, -1.816, -2.846], [-7.864, -4.54, -2.846], [-6.291, -1.816, -2.846], [-4.718, 0.908, -2.846], [-3.145, 3.632, -2.846], [-1.573, 0.908, -2.846], [-7.864, -2.724, -2.178], [-6.291, 0.0, -2.178], [-4.718, 2.724, -2.178], [-6.291, -5.448, -2.178], [-4.718, -2.724, -2.178], [-3.145, 0.0, -2.178], [-9.436, -5.448, -2.178], [0.0, 0.0, -2.178], [-7.864, -2.724, -0.286], [-6.291, 0.0, -0.286], [-4.718, 2.724, -0.286], [-6.291, -5.448, -0.286], [-4.718, -2.724, -0.286], [-3.145, 0.0, -0.286], [-9.436, -5.448, -0.286], [0.0, 0.0, -0.286], [-9.436, -1.816, 0.286], [-4.718, -4.54, 0.286], [-3.145, -1.816, 0.286], [-7.864, -4.54, 0.286], [-6.291, -1.816, 0.286], [-4.718, 0.908, 0.286], [-3.145, 3.632, 0.286], [-1.573, 0.908, 0.286], [-9.436, -1.816, 2.252], [-4.718, -4.54, 2.252], [-3.145, -1.816, 2.252], [-7.864, -4.54, 2.252], [-6.291, -1.816, 2.252], [-4.718, 0.908, 2.252], [-3.145, 3.632, 2.252], [-1.573, 0.908, 2.252], [-7.864, -2.724, 2.919], [-6.291, 0.0, 2.919], [-4.718, 2.724, 2.919], [-6.291, -5.448, 2.919], [-4.718, -2.724, 2.919], [-3.145, 0.0, 2.919], [-9.436, -5.448, 2.919], [0.0, 0.0, 2.919], [-7.861, -2.718, 4.817], [-6.292, 0.005, 4.819], [-4.72, 2.726, 4.816], [-6.287, -5.442, 4.819], [-4.718, -2.722, 4.82], [-3.147, 0.002, 4.817], [-9.436, -5.445, 4.814], [0.0, 0.004, 4.815], [-9.435, -1.812, 5.381], [-4.715, -4.535, 5.398], [-3.146, -1.814, 5.387], [-7.863, -4.535, 5.38], [-6.289, -1.809, 5.392], [-4.72, 0.911, 5.39], [-3.148, 3.634, 5.376], [-1.574, 0.911, 5.38], [-9.431, -1.803, 7.345], [-3.145, 3.638, 7.337], [-7.861, -4.528, 7.344], [-6.282, -1.796, 7.364], [-3.149, -1.811, 7.353], [-1.573, 0.915, 7.344], [-4.723, 0.909, 7.358], [-4.711, -4.528, 7.376], [-11.004, -2.719, 7.983], [-6.295, -5.438, 8.0], [-7.856, -2.711, 8.004], [-1.574, 2.735, 7.989], [-4.717, -2.706, 8.029], [-4.716, 2.731, 8.009], [-3.145, 0.005, 8.002], [-6.284, 0.011, 8.05], [-0.011, 0.022, 9.876], [-7.865, -2.708, 9.896], [-6.279, -5.418, 9.903], [-1.574, 2.714, 9.886], [-4.721, -2.73, 9.942], [-4.712, 2.728, 9.9], [-3.124, 0.013, 9.899], [-6.306, 0.034, 9.979], [-9.443, -1.803, 10.43], [-1.565, 0.914, 10.41], [-4.734, -4.521, 10.456], [-7.884, -4.527, 10.444], [-3.139, 3.652, 10.449], [-3.137, -1.81, 10.481], [-6.297, -1.798, 10.516], [-4.688, 0.922, 10.5], [-9.533, -1.774, 12.606], [-7.938, -4.614, 12.637], [-1.484, 0.87, 12.609], [-5.17, -4.564, 12.639], [-3.142, 3.713, 12.64], [-3.02, -1.674, 12.67], [-6.318, -1.972, 12.698], [-4.313, 1.02, 12.674], [-6.144, 0.188, 14.312], [-5.587, -5.279, 15.129], [-1.522, 1.248, 15.238], [-3.338, 4.006, 15.865], [-3.509, -2.858, 15.501], [-4.188, 1.451, 16.056], [-6.206, -3.412, 16.97], [-5.668, -0.772, 16.725], [-8.815, -2.561, 16.649], [-7.817, -5.601, 17.416], [-2.642, -0.125, 17.707], [-4.677, 2.417, 18.522], [-7.684, 0.458, 18.495], [-4.169, -2.24, 18.637], [-9.449, -1.592, 19.267], [-6.837, -2.6, 19.494], [-10.043, -4.328, 19.337], [-1.092, 0.728, 20.12], [-4.802, -0.145, 20.321], [-3.748, -3.189, 21.228], [-6.9, -4.998, 21.132], [-7.422, -0.482, 21.227], [-1.733, 2.815, 21.89], [-9.167, -2.593, 22.066], [-4.388, 3.564, 22.017], [-3.094, 0.511, 22.616], [-5.95, -1.952, 23.125]]}}, {"contact_face": "(201)", "contact_strains_percent": [0.3, -3.0], "area_angstrom2": 68.5, "formula": "Al40Ga32N72Pd15Sn37", "electron_barrier_eV": 2.61, "hole_barrier_eV": 1.57, "interface_energy_J_per_m2": 1.77, "rough_electron_barrier_at_the_opposite_face_eV": 1.01, "k_mesh": [4, 4, 1], "largest_force_eV_per_angstrom": 0.03, "relaxation_settled": true, "thickest_mixed_layer_angstrom": 0.0, "contact_atoms": 52, "contact_atoms_over_3.6_angstrom_from_the_semiconductors": 37, "structure_from_the_learned_potential": {"lattice_angstrom": [[-3.145, 5.448, 0.0], [-7.864, -8.172, 0.0], [-2.264, -1.642, 40.749]], "species": ["Sn", "Sn", "Sn", "Pd", "Sn", "Pd", "Sn", "Sn", "Sn", "Pd", "Sn", "Al", "Al", "Al", "Al", "N", "N", "N", "N", "N", "N", "Al", "N", "Al", "N", "Al", "Al", "Ga", "N", "Ga", "Ga", "Ga", "N", "N", "Ga", "N", "Ga", "N", "N", "N", "N", "Ga", "Ga", "Al", "Al", "Al", "Al", "Al", "Al", "Al", "Al", "N", "N", "N", "N", "N", "N", "N", "N", "Ga", "Ga", "Ga", "Ga", "Ga", "Ga", "Ga", "Ga", "N", "N", "N", "N", "N", "N", "N", "N", "Al", "Al", "Al", "Al", "Al", "Al", "Al", "Al", "N", "N", "N", "N", "N", "N", "N", "N", "Ga", "Ga", "Ga", "Ga", "Ga", "Ga", "Ga", "Ga", "N", "N", "N", "N", "N", "N", "N", "N", "Al", "Al", "Al", "Al", "Al", "Al", "Al", "Al", "N", "N", "N", "N", "N", "N", "N", "N", "Ga", "Ga", "Ga", "Ga", "Ga", "Ga", "Ga", "Ga", "N", "N", "N", "N", "N", "N", "N", "N", "Al", "Al", "Al", "Al", "Al", "Al", "Al", "Al", "N", "N", "N", "N", "N", "N", "N", "N", "Sn", "Sn", "Pd", "Pd", "Sn", "Sn", "Sn", "Pd", "Pd", "Sn", "Sn", "Sn", "Sn", "Pd", "Pd", "Sn", "Sn", "Sn", "Sn", "Sn", "Sn", "Pd", "Pd", "Sn", "Sn", "Sn", "Sn", "Sn", "Sn", "Pd", "Pd", "Sn", "Sn", "Sn", "Sn", "Sn", "Sn", "Pd", "Pd", "Sn", "Sn"], "cartesian_positions_angstrom": [[-2.59, 4.042, -15.57], [-6.89, -2.536, -15.305], [-4.596, -4.92, -14.344], [-4.195, -2.23, -14.535], [-4.785, 2.44, -13.526], [-2.048, 2.542, -13.259], [-2.6, -0.145, -13.252], [-7.267, -6.071, -13.119], [-5.604, -0.8, -12.8], [-6.216, -3.468, -12.672], [-1.095, 5.044, -13.08], [-6.309, -5.394, -10.486], [-3.144, -0.028, -10.465], [-6.265, -0.027, -10.302], [-7.798, -2.762, -10.447], [-3.154, 3.649, -10.006], [-3.188, -1.861, -9.994], [-4.684, 0.924, -9.907], [-4.703, -4.558, -9.899], [-9.378, -1.79, -9.922], [-1.562, 0.904, -9.975], [-4.728, 2.718, -10.507], [-6.303, -1.83, -9.765], [-4.818, -2.759, -10.483], [-7.905, -4.564, -9.884], [0.057, 0.041, -10.4], [-1.58, 2.722, -10.621], [-4.703, 0.919, -7.898], [-4.716, 2.74, -7.309], [-4.723, -4.542, -7.888], [-9.413, -1.805, -7.915], [-6.296, -1.83, -7.828], [-4.704, -2.732, -7.262], [-3.14, 5.452, -7.323], [-7.883, -4.551, -7.915], [-1.592, 2.715, -7.294], [-1.57, 0.915, -7.947], [-6.281, 0.012, -7.272], [-3.134, -0.013, -7.314], [-6.298, -5.444, -7.276], [-7.878, -2.741, -7.252], [-3.158, -1.831, -7.947], [-3.141, 3.634, -7.958], [-7.871, -2.731, -5.353], [-6.286, 0.005, -5.36], [-4.713, 2.731, -5.383], [-6.295, -5.45, -5.364], [-4.708, -2.727, -5.355], [-3.138, -0.004, -5.384], [-9.442, -5.452, -5.377], [0.0, -0.0, -5.39], [-9.443, -1.818, -4.821], [-4.719, -4.544, -4.816], [-3.139, -1.815, -4.822], [-7.87, -4.548, -4.817], [-6.289, -1.818, -4.822], [-4.709, 0.912, -4.832], [-3.146, 3.635, -4.829], [-1.572, 0.904, -4.832], [-9.436, -1.816, -2.846], [-4.718, -4.54, -2.846], [-3.145, -1.816, -2.846], [-7.864, -4.54, -2.846], [-6.291, -1.816, -2.846], [-4.718, 0.908, -2.846], [-3.145, 3.632, -2.846], [-1.573, 0.908, -2.846], [-7.864, -2.724, -2.178], [-6.291, 0.0, -2.178], [-4.718, 2.724, -2.178], [-6.291, -5.448, -2.178], [-4.718, -2.724, -2.178], [-3.145, 0.0, -2.178], [-9.436, -5.448, -2.178], [0.0, 0.0, -2.178], [-7.864, -2.724, -0.286], [-6.291, 0.0, -0.286], [-4.718, 2.724, -0.286], [-6.291, -5.448, -0.286], [-4.718, -2.724, -0.286], [-3.145, 0.0, -0.286], [-9.436, -5.448, -0.286], [0.0, 0.0, -0.286], [-9.436, -1.816, 0.286], [-4.718, -4.54, 0.286], [-3.145, -1.816, 0.286], [-7.864, -4.54, 0.286], [-6.291, -1.816, 0.286], [-4.718, 0.908, 0.286], [-3.145, 3.632, 0.286], [-1.573, 0.908, 0.286], [-9.436, -1.816, 2.252], [-4.718, -4.54, 2.252], [-3.145, -1.816, 2.252], [-7.864, -4.54, 2.252], [-6.291, -1.816, 2.252], [-4.718, 0.908, 2.252], [-3.145, 3.632, 2.252], [-1.573, 0.908, 2.252], [-7.864, -2.724, 2.919], [-6.291, 0.0, 2.919], [-4.718, 2.724, 2.919], [-6.291, -5.448, 2.919], [-4.718, -2.724, 2.919], [-3.145, 0.0, 2.919], [-9.436, -5.448, 2.919], [0.0, 0.0, 2.919], [-7.862, -2.725, 4.81], [-6.285, 0.003, 4.813], [-4.716, 2.725, 4.818], [-6.291, -5.448, 4.809], [-4.712, -2.721, 4.813], [-3.143, 0.002, 4.818], [-9.44, -5.451, 4.814], [-0.004, -0.001, 4.816], [-9.44, -1.819, 5.371], [-4.716, -4.539, 5.373], [-3.139, -1.812, 5.402], [-7.869, -4.545, 5.374], [-6.287, -1.815, 5.373], [-4.712, 0.911, 5.402], [-3.148, 3.63, 5.398], [-1.576, 0.907, 5.404], [-9.443, -1.821, 7.325], [-7.877, -4.548, 7.33], [-6.28, -1.81, 7.331], [-4.71, -4.535, 7.331], [-3.149, 3.629, 7.364], [-3.138, -1.806, 7.373], [-4.709, 0.91, 7.374], [-1.582, 0.908, 7.378], [-7.862, -2.726, 7.954], [-6.294, -5.448, 7.964], [-6.289, 0.003, 7.995], [-4.712, -2.722, 7.995], [-3.144, 5.446, 8.012], [-1.581, 2.729, 8.036], [-4.717, 2.726, 8.066], [-3.148, 0.0, 8.077], [-7.832, -2.713, 9.828], [-6.266, -5.435, 9.842], [-6.318, -0.02, 9.893], [-0.011, 0.025, 9.907], [-4.751, -2.739, 9.889], [-1.573, 2.703, 9.946], [-4.728, 2.716, 9.967], [-3.128, 0.015, 10.004], [-4.726, -4.543, 10.415], [-9.404, -1.812, 10.402], [-7.849, -4.528, 10.419], [-6.297, -1.822, 10.406], [-1.552, 0.911, 10.497], [-3.147, 3.65, 10.53], [-4.748, 0.894, 10.536], [-3.169, -1.829, 10.536], [-9.145, -1.67, 12.525], [-7.596, -4.376, 12.545], [-4.804, -4.608, 12.635], [-0.867, 1.144, 12.63], [-5.167, 0.663, 12.67], [-3.19, 3.927, 12.669], [-3.583, -2.107, 12.651], [-6.321, -1.86, 12.641], [-3.259, 1.741, 14.156], [-8.571, -6.236, 15.088], [-7.938, 0.803, 15.289], [-6.197, -1.916, 15.312], [-2.747, -0.618, 15.302], [-5.208, 0.527, 16.004], [-0.048, 0.015, 16.885], [-3.727, 2.824, 16.519], [-8.449, -3.554, 16.544], [-6.33, -5.982, 17.428], [-3.495, -3.354, 17.707], [-4.666, -0.461, 18.41], [-1.724, 1.555, 18.398], [-2.027, -1.215, 18.619], [-7.789, -4.453, 19.205], [-2.538, 4.605, 19.387], [-7.216, -1.736, 19.263], [-5.143, -4.139, 20.106], [-4.574, 2.123, 20.262], [-2.538, -0.26, 21.148], [-7.159, -6.585, 21.017], [-1.922, 2.487, 21.086], [-7.699, -0.797, 21.873], [-8.107, -3.528, 21.956], [-5.032, -1.582, 22.146], [-6.244, 1.417, 22.662], [-3.402, 3.974, 22.94], [-1.21, 1.547, 23.621], [-6.021, -4.689, 23.693], [-9.618, -2.032, 23.789], [-4.401, -2.52, 24.756], [-6.958, -1.422, 24.9], [-3.21, -0.127, 25.043]]}, "structure_relaxed_in_r2scan": {"lattice_angstrom": [[-3.145, 5.448, 0.0], [-7.864, -8.172, 0.0], [-2.246, -1.574, 40.644]], "species": ["Sn", "Sn", "Sn", "Pd", "Sn", "Pd", "Sn", "Sn", "Sn", "Pd", "Sn", "Al", "Al", "Al", "Al", "N", "N", "N", "N", "N", "N", "Al", "N", "Al", "N", "Al", "Al", "Ga", "N", "Ga", "Ga", "Ga", "N", "N", "Ga", "N", "Ga", "N", "N", "N", "N", "Ga", "Ga", "Al", "Al", "Al", "Al", "Al", "Al", "Al", "Al", "N", "N", "N", "N", "N", "N", "N", "N", "Ga", "Ga", "Ga", "Ga", "Ga", "Ga", "Ga", "Ga", "N", "N", "N", "N", "N", "N", "N", "N", "Al", "Al", "Al", "Al", "Al", "Al", "Al", "Al", "N", "N", "N", "N", "N", "N", "N", "N", "Ga", "Ga", "Ga", "Ga", "Ga", "Ga", "Ga", "Ga", "N", "N", "N", "N", "N", "N", "N", "N", "Al", "Al", "Al", "Al", "Al", "Al", "Al", "Al", "N", "N", "N", "N", "N", "N", "N", "N", "Ga", "Ga", "Ga", "Ga", "Ga", "Ga", "Ga", "Ga", "N", "N", "N", "N", "N", "N", "N", "N", "Al", "Al", "Al", "Al", "Al", "Al", "Al", "Al", "N", "N", "N", "N", "N", "N", "N", "N", "Sn", "Sn", "Pd", "Pd", "Sn", "Sn", "Sn", "Pd", "Pd", "Sn", "Sn", "Sn", "Sn", "Pd", "Pd", "Sn", "Sn", "Sn", "Sn", "Sn", "Sn", "Pd", "Pd", "Sn", "Sn", "Sn", "Sn", "Sn", "Sn", "Pd", "Pd", "Sn", "Sn", "Sn", "Sn", "Sn", "Sn", "Pd", "Pd", "Sn", "Sn"], "cartesian_positions_angstrom": [[-2.56, 4.168, -15.534], [-6.797, -2.579, -15.348], [-4.672, -5.011, -14.392], [-4.076, -2.314, -14.403], [-4.746, 2.343, -13.394], [-2.028, 2.534, -13.286], [-2.53, -0.212, -13.204], [-7.25, -6.039, -13.093], [-5.566, -0.737, -12.829], [-6.221, -3.407, -12.695], [-1.072, 5.043, -13.072], [-6.325, -5.402, -10.506], [-3.139, -0.029, -10.489], [-6.257, -0.02, -10.332], [-7.812, -2.763, -10.473], [-3.162, 3.654, -9.982], [-3.192, -1.86, -9.969], [-4.681, 0.925, -9.883], [-4.707, -4.558, -9.912], [-9.391, -1.794, -9.908], [-1.566, 0.917, -9.959], [-4.734, 2.719, -10.524], [-6.307, -1.822, -9.788], [-4.822, -2.755, -10.534], [-7.904, -4.557, -9.87], [0.043, 0.042, -10.443], [-1.578, 2.74, -10.65], [-4.699, 0.92, -7.911], [-4.718, 2.742, -7.296], [-4.723, -4.54, -7.922], [-9.416, -1.805, -7.933], [-6.297, -1.829, -7.86], [-4.708, -2.732, -7.261], [-3.144, 5.455, -7.312], [-7.885, -4.548, -7.927], [-1.597, 2.72, -7.284], [-1.572, 0.921, -7.967], [-6.284, 0.012, -7.269], [-3.132, -0.014, -7.301], [-6.295, -5.442, -7.273], [-7.876, -2.736, -7.248], [-3.16, -1.832, -7.965], [-3.146, 3.637, -7.976], [-7.872, -2.729, -5.361], [-6.289, 0.006, -5.369], [-4.716, 2.732, -5.387], [-6.295, -5.448, -5.374], [-4.712, -2.727, -5.366], [-3.139, -0.004, -5.389], [-9.445, -5.45, -5.382], [-0.002, 0.001, -5.396], [-9.444, -1.816, -4.813], [-4.721, -4.543, -4.809], [-3.144, -1.815, -4.814], [-7.87, -4.546, -4.81], [-6.292, -1.816, -4.814], [-4.712, 0.912, -4.822], [-3.148, 3.637, -4.819], [-1.573, 0.906, -4.821], [-9.436, -1.816, -2.846], [-4.718, -4.54, -2.846], [-3.145, -1.816, -2.846], [-7.864, -4.54, -2.846], [-6.291, -1.816, -2.846], [-4.718, 0.908, -2.846], [-3.145, 3.632, -2.846], [-1.573, 0.908, -2.846], [-7.864, -2.724, -2.178], [-6.291, 0.0, -2.178], [-4.718, 2.724, -2.178], [-6.291, -5.448, -2.178], [-4.718, -2.724, -2.178], [-3.145, 0.0, -2.178], [-9.436, -5.448, -2.178], [0.0, 0.0, -2.178], [-7.864, -2.724, -0.286], [-6.291, 0.0, -0.286], [-4.718, 2.724, -0.286], [-6.291, -5.448, -0.286], [-4.718, -2.724, -0.286], [-3.145, 0.0, -0.286], [-9.436, -5.448, -0.286], [0.0, 0.0, -0.286], [-9.436, -1.816, 0.286], [-4.718, -4.54, 0.286], [-3.145, -1.816, 0.286], [-7.864, -4.54, 0.286], [-6.291, -1.816, 0.286], [-4.718, 0.908, 0.286], [-3.145, 3.632, 0.286], [-1.573, 0.908, 0.286], [-9.436, -1.816, 2.252], [-4.718, -4.54, 2.252], [-3.145, -1.816, 2.252], [-7.864, -4.54, 2.252], [-6.291, -1.816, 2.252], [-4.718, 0.908, 2.252], [-3.145, 3.632, 2.252], [-1.573, 0.908, 2.252], [-7.864, -2.724, 2.919], [-6.291, 0.0, 2.919], [-4.718, 2.724, 2.919], [-6.291, -5.448, 2.919], [-4.718, -2.724, 2.919], [-3.145, 0.0, 2.919], [-9.436, -5.448, 2.919], [0.0, 0.0, 2.919], [-7.862, -2.726, 4.815], [-6.286, 0.001, 4.82], [-4.717, 2.722, 4.823], [-6.29, -5.45, 4.815], [-4.712, -2.723, 4.819], [-3.144, -0.001, 4.824], [-9.44, -5.453, 4.821], [-0.004, -0.004, 4.822], [-9.439, -1.82, 5.366], [-4.715, -4.541, 5.371], [-3.139, -1.815, 5.399], [-7.868, -4.546, 5.369], [-6.287, -1.817, 5.371], [-4.712, 0.909, 5.401], [-3.149, 3.627, 5.393], [-1.577, 0.904, 5.398], [-9.438, -1.822, 7.327], [-7.872, -4.55, 7.332], [-6.278, -1.816, 7.336], [-4.708, -4.539, 7.336], [-3.148, 3.625, 7.368], [-3.134, -1.811, 7.376], [-4.706, 0.907, 7.38], [-1.581, 0.901, 7.38], [-7.86, -2.73, 7.95], [-6.29, -5.451, 7.956], [-6.286, -0.002, 7.986], [-4.708, -2.725, 7.989], [-3.14, 5.443, 7.998], [-1.576, 2.723, 8.018], [-4.715, 2.722, 8.065], [-3.146, -0.007, 8.072], [-7.837, -2.717, 9.838], [-6.27, -5.441, 9.846], [-6.318, -0.028, 9.89], [-0.003, 0.026, 9.897], [-4.748, -2.744, 9.89], [-1.564, 2.7, 9.93], [-4.724, 2.711, 9.977], [-3.126, 0.007, 10.008], [-4.723, -4.548, 10.392], [-9.403, -1.81, 10.395], [-7.846, -4.533, 10.404], [-6.295, -1.829, 10.39], [-1.548, 0.908, 10.47], [-3.135, 3.647, 10.5], [-4.751, 0.885, 10.524], [-3.168, -1.838, 10.549], [-9.19, -1.673, 12.557], [-7.651, -4.388, 12.559], [-4.797, -4.604, 12.593], [-0.941, 1.039, 12.636], [-5.158, 0.628, 12.665], [-3.071, 3.946, 12.638], [-3.62, -2.117, 12.665], [-6.35, -1.892, 12.626], [-3.349, 1.829, 14.142], [-8.637, -6.144, 15.028], [-7.968, 0.732, 15.211], [-6.195, -1.953, 15.305], [-2.742, -0.579, 15.111], [-5.243, 0.53, 15.926], [-0.072, 0.041, 16.813], [-3.779, 2.821, 16.537], [-8.425, -3.513, 16.553], [-6.334, -5.985, 17.37], [-3.628, -3.282, 17.568], [-4.681, -0.417, 18.339], [-1.737, 1.565, 18.318], [-2.05, -1.23, 18.564], [-7.816, -4.444, 19.18], [-2.579, 4.603, 19.317], [-7.223, -1.717, 19.159], [-5.145, -4.07, 20.028], [-4.648, 2.095, 20.211], [-2.573, -0.261, 21.07], [-7.163, -6.592, 20.936], [-1.945, 2.475, 21.013], [-7.714, -0.738, 21.728], [-8.052, -3.511, 21.894], [-5.025, -1.542, 22.067], [-6.214, 1.421, 22.642], [-3.38, 3.98, 22.849], [-1.242, 1.527, 23.531], [-6.01, -4.677, 23.672], [-9.612, -2.022, 23.634], [-4.4, -2.463, 24.613], [-6.915, -1.411, 24.889], [-3.289, -0.051, 24.942]]}}], "notes_on_the_results": {"notes": ["the search could add or remove atoms at the chemical potentials given, as if from a reservoir, and the interface energy includes what that gained; had the two crystals been their only source, with pure elements left over or the alloy's proportions shifted, the same cells would give 1.97 J/m², or less if those elements reacted in turn"]}, "run_times": ["structure search with the learned potential PET-MAD, 2 runs (191 to 196 atoms): 701 to 1,053 s each on 16 vCPUs (AMD EPYC).", "r²SCAN relaxation in our DFT code, 2 runs (191 to 196 atoms): 464 to 584 s each on 16 vCPUs (Intel Xeon).", "r²SCAN single point in our DFT code (191 atoms): 2,521 s on 16 vCPUs (Intel Xeon).", "r²SCAN single point in our DFT code (196 atoms): 740 s on 16 vCPUs (Intel Xeon)."]}